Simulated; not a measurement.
{"formula": "K3Ge(OH)S3·H2O", "space_group": "P-1", "property": "refractive index and optical absorption", "method": {"name": "r²SCAN by independent particles, moved to HSE06's gap, without excitons, local fields, phonons or spin–orbit coupling", "program": "dft", "known_error": "In our tests on 54 crystals with direct gaps over 1.2 eV, it missed the refractive index measured below the gap by 3% on average, while Abbe numbers were about a quarter too high, and absorption near the edge was often only half the measured."}, "notes": ["The remaining notes are on the crystal's structure and ground state.", "The gap in r²SCAN is typically 20 to 30% too narrow, by our tests."], "values": {"refractive_index_at_long_wavelengths": 1.81, "electronic_permittivity": 3.27, "refractive_index_at_589_nm": 1.85, "refractive_index_at_589_nm_by_polarisation": {"nearly perpendicular to the bc plane": 1.77, "at 26° from c": 1.88, "at 28° from b": 1.9}, "birefringence_at_long_wavelengths": 0.116, "birefringence_at_589_nm": 0.132, "abbe_number": 26, "onset_of_direct_absorption_at_1_per_μm_eV": 4.63, "onset_above_band_gap_eV": 0.35, "onset_of_direct_absorption_at_10_per_μm_eV": 5.07, "direct_absorption_at_589_nm_per_μm": 0, "efficiency_of_an_ideal_solar_cell_0.5_μm_thick_by_direct_absorption_percent": 0.0}, "structure": {"cell": {"a": 6.683, "b": 7.471, "c": 10.013, "alpha": 87.54, "beta": 82.14, "gamma": 69.63}, "sites": [["K", "2i", 0.1111, 0.3785, 0.2272], ["K", "2i", 0.2524, 0.7367, 0.4432], ["K", "2i", 0.2597, 0.8573, 0.0594], ["Ge", "2i", 0.3062, 0.1111, 0.7253], ["O", "2i", 0.3997, 0.0032, 0.2915], ["O", "2i", 0.4577, 0.5071, 0.2101], ["H", "2i", 0.3556, 0.0796, 0.3751], ["H", "2i", 0.4365, 0.4328, 0.8279], ["H", "2i", 0.4462, 0.6199, 0.7652], ["S", "2i", 0.1645, 0.8863, 0.7432], ["S", "2i", 0.2293, 0.2967, 0.5506], ["S", "2i", 0.2292, 0.271, 0.9148]], "relaxed_in": "r²SCAN", "starting_structure": "a calculated one from the Materials Project"}, "ground_state": {"method": "r²SCAN", "program": "dft", "energy_above_hull_meV_per_atom": 0, "magnetic_order": "none"}, "notes_on_the_results": {"notes": ["Every transition is moved up by 0.65 eV, which makes the least direct gap 4.37 eV, as in HSE06. The band gap in HSE06 is 4.28 eV, and without phonons nothing is absorbed between the two.", "The transition across r²SCAN's least direct gap, at Γ, is forbidden or nearly so: its Kane energy 2|p|²/m is under 0.01 eV. The first transition at that point whose mean Kane energy is 1 eV or more lies 0.31 eV higher.", "Some polarisation reaches 1 per μm at 4.46 eV, and at 4.81 eV all of them do, a spread of 0.35 eV. The first polarisation lies at 46° from c and the last at 3° from a, 70° apart.", "Up to 11 eV, the mean ε₂, smoothed, has peaks of 1.9 at 5.4 eV and 5.8 at 7.5 eV.", "The onsets share the error of HSE06's gap. In our tests on crystals other than halides to which it gave 4 to 6 eV, HSE06 missed 14 measured band gaps by 0.4 eV on average, nearly always too narrow, and 28 edges of absorption by as much, either way."]}, "run_times": {"this_property": ["HSE06 single point with band energies (24 atoms, 12 k-points, bands at 6 k-points): 26 s on 16 vCPUs (AMD EPYC).", "r²SCAN single point with independent-particle optics, 2 runs (24 atoms, 48 k-points): 18 s (1 k-point for the optics, 48 empty bands) and 8.4 min (90 empty bands) on 16 vCPUs (AMD EPYC).", "Together these used 2.4 vCPU-hours."]}}